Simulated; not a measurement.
{"title": "Al in place of Si, by its depth in H-covered Si(001)-2×1", "sort": "surface segregation", "process": "epitaxy on Si from the vapour, or its doping, pretreatment or contamination", "equation": "Al (deep) + Si (shallow) → Al (shallow) + Si (deep)", "surface": "H-covered Si(001)-2×1: rows of dimers, eight to a cell. Each dangling bond bears H.", "series": [{"series": "surface segregation, as the dopant changes (crystal: Si; face: (001)-2×1; cover: H)", "what_changes": "the dopant", "here": "Al"}, {"series": "surface segregation, as the cover changes (dopant: Al; crystal: Si; face: (001)-2×1)", "what_changes": "the cover", "here": "H"}, {"series": "surface segregation, as the crystal changes (dopant: Al; face: (001)-2×1; cover: H)", "what_changes": "the crystal", "here": "Si"}, {"series": "surface segregation, as the face changes (dopant: Al; crystal: Si; cover: H)", "what_changes": "the face", "here": "(001)-2×1"}, {"series": "surface segregation, as the strain changes (dopant: Al; crystal: Si; face: (001)-2×1; cover: H)", "what_changes": "the strain", "here": "none"}], "method": {"slab": "The slab has 14 atomic layers, and was built at the bulk's r²SCAN+rVV10 lattice constants. Its lowest two layers are held, as is the underside's ending of H. The top's reconstruction and cover were chosen, and weren't tested against others. The dopant was relaxed from the lattice's sites. No other form, such as an interstitial, was searched for. For this record DFT relaxed all but the 64 held atoms of the slab's 272 (AlSi₂₂₃H₄₈), in a periodic cell of 15.37 by 15.37 Å at 90° (2.36 nm²) that is 32.5 Å high. Any DFT that went into making the slab beforehand, as for its lattice constants, was done in our DFT code, another plane-wave PAW code.", "dft": "Plane-wave PAW DFT in VASP 6.6.1, with a cutoff of 500 eV, the single k-point (0.25, 0.25), Gaussian smearing of 0.02 eV and a dipole correction. Each gas is one molecule in a box, at the same cutoff. The PAW datasets are VASP's Al, H_GW and Si, whose projectors are applied in real space on slabs. Structures were converged on r²SCAN+rVV10's own forces, to 0.03 eV/Å unless a doubt says otherwise, by our optimiser, in which a learned potential only chooses the next point. Each energy is then a single point from a fresh start, with its total moment held at a whole number. Where a closed shell on a slab had orbitals that polarise easily, or a narrow gap, a start with opposed moments was tried too, and a triplet if that won, if the gap was narrow or, in r²SCAN+rVV10, if one atom had filled and empty levels close together. A molecule with a small gap was tried at other total moments. Other methods began from r²SCAN+rVV10's moments, and on a slab kept an open shell's total. The lowest state is given, and that search can miss a lower one. The values in HSE06-D3(BJ), rev-vdW-DF2 and RPBE are such single points on r²SCAN+rVV10's structures, and not those methods' own minima or saddles. RPBE has no dispersion term, so can put a state that dispersion binds, as it does a large adsorbed molecule, far too high. Short launches in RPBE start each run, seed its spins, and print the charges of r²SCAN+rVV10's orbitals, which they then hold still. Their energies and forces, of which VASP can warn, aren't used.", "search": "Each slab was relaxed by DFT from the built lattice, with no search for rebuilt forms, so a lower form may exist."}, "known_errors": ["This sort of step missed our check against measurements. Against 6 measured segregation enthalpies on Si(001) and Ge(001), r²SCAN+rVV10 was off by 0.29 eV on average (53% of their mean size), and too low in 4. On the same structures the error was 0.30 eV (53%) in HSE06-D3(BJ), 0.26 eV (47%) in rev-vdW-DF2, 0.28 eV (51%) in RPBE. Of 9 differences over 0.3 eV between those cases, r²SCAN+rVV10 had the right sign in 8, and was off by 0.39 eV (72%) on average. The references are all one laboratory's, from growth that may not have reached equilibrium, and no compound was checked. These checks, and any counts of repeated searches, are from calculations in our DFT code, another code. On our DFT code's structures for 81 cases, VASP's barriers and energies differed from that code's by a mean 0.016 eV in r²SCAN+rVV10 (1.4% of their mean size), by 0.009 eV or less in HSE06-D3(BJ) and RPBE (under 1%), and by 0.031 eV in rev-vdW-DF2 (3%). In the 38 quickest of 64 cases that were repeated whole, r²SCAN+rVV10's values differed by a median 0.013 eV (1%). But three of those searches ended with another path or site, and had values up to fourfold, or 1.5 eV, apart.", "In our DFT code, a finer k-mesh moved barriers and reaction energies by under 0.01 eV on average (under 1%), and by 0.17 eV at most.", "Segregation energies can depend more on the k-mesh than that average, where the dopant gives a carrier. A dopant can also give its carrier to the surface's own states, and its energy then needn't have levelled off by the deep reference's layer. Those tests were in our DFT code.", "Energies are electronic ones, extrapolated to no smearing, with no zero-point, thermal or entropy terms and no spin–orbit coupling. They hold for this slab and coverage, and the slab's size wasn't varied for this case."], "doubts": ["Some of these results are doubtful; see the notes after them."], "values": [{"quantity": "segregation energy to the top atomic layer", "definition": "The neutral slab's energy with the Al atom there, less that with it in the ninth atomic layer, so it's negative where the shallower site is favoured. There is one Al atom to 236 Å² of the face, so neither state is the dilute bulk's. In a covered site the Al atom starts bonded to that site's H.", "eV": {"r²SCAN+rVV10": -0.04, "HSE06-D3(BJ)": -0.06, "rev-vdW-DF2": -0.09, "RPBE": -0.1}, "agreement": "The slab's 3 methods with dispersion agree on the sign, and span 0.05 eV. RPBE, without dispersion, has the same sign as r²SCAN+rVV10."}, {"quantity": "segregation energy to the second atomic layer", "definition": "As for the value before, at this site.", "eV": {"r²SCAN+rVV10": 0.02, "HSE06-D3(BJ)": null, "rev-vdW-DF2": 0.0, "RPBE": 0.0}, "agreement": "The slab's 2 methods with dispersion span 0.02 eV."}, {"quantity": "segregation energy to the third atomic layer (between the dimer rows)", "definition": "As for the value before, at this site.", "eV": {"r²SCAN+rVV10": -0.23, "HSE06-D3(BJ)": -0.21, "rev-vdW-DF2": -0.23, "RPBE": -0.27}, "agreement": "The slab's 3 methods with dispersion agree on the sign, and span 0.02 eV, or 9% of r²SCAN+rVV10's value. RPBE, without dispersion, has the same sign as r²SCAN+rVV10."}, {"quantity": "segregation energy to the third atomic layer (under a dimer row)", "definition": "As for the value before, at this site.", "eV": {"r²SCAN+rVV10": 0.21, "HSE06-D3(BJ)": 0.2, "rev-vdW-DF2": 0.21, "RPBE": 0.18}, "agreement": "The slab's 3 methods with dispersion agree on the sign, and span 0.01 eV, or 5% of r²SCAN+rVV10's value. RPBE, without dispersion, has the same sign as r²SCAN+rVV10."}, {"quantity": "segregation energy to the fourth atomic layer (between the dimer rows)", "definition": "As for the value before, at this site.", "eV": {"r²SCAN+rVV10": -0.12, "HSE06-D3(BJ)": -0.09, "rev-vdW-DF2": -0.11, "RPBE": -0.12}, "agreement": "The slab's 3 methods with dispersion agree on the sign, and span 0.03 eV, or 25% of r²SCAN+rVV10's value. RPBE, without dispersion, has the same sign as r²SCAN+rVV10."}, {"quantity": "segregation energy to the fourth atomic layer (under a dimer row)", "definition": "As for the value before, at this site.", "eV": {"r²SCAN+rVV10": 0.18, "HSE06-D3(BJ)": null, "rev-vdW-DF2": 0.18, "RPBE": 0.18}, "agreement": "The slab's 2 methods with dispersion agree on the sign, and span 0.00 eV, or 0% of r²SCAN+rVV10's value. RPBE, without dispersion, has the same sign as r²SCAN+rVV10."}, {"quantity": "segregation energy to the sixth atomic layer", "definition": "As for the value before, at this site.", "eV": {"r²SCAN+rVV10": -0.01, "HSE06-D3(BJ)": -0.02, "rev-vdW-DF2": -0.01, "RPBE": -0.01}, "agreement": "The slab's 3 methods with dispersion agree on the sign, and span 0.01 eV."}, {"quantity": "segregation energy to the top atomic layer, with that site's H gone to the gas as ½ H₂", "definition": "The energy of the slab with a bare Al atom in its top layer and of half a H₂ molecule, less that of the wholly covered slab with the Al atom in the ninth atomic layer.", "eV": {"r²SCAN+rVV10": -0.23, "HSE06-D3(BJ)": -0.44, "rev-vdW-DF2": -0.22, "RPBE": -0.29}, "agreement": "The slab's 3 methods with dispersion agree on the sign, and span 0.22 eV, or 96% of r²SCAN+rVV10's value. RPBE, without dispersion, has the same sign as r²SCAN+rVV10."}], "notes": ["HSE06-D3(BJ) gave no energy for the state “Al in the second atomic layer” and the state “Al in the fourth atomic layer (under a dimer row)”. Its calculation crashed, or ran out of time or memory.", "HSE06-D3(BJ)'s values, and any that build on them, are less sure for the state “Al in the top atomic layer”, the state “Al in the third atomic layer (between the dimer rows)”, the state “Al in the third atomic layer (under a dimer row)”, the state “Al in the fourth atomic layer (between the dimer rows)”, the state “Al in the sixth atomic layer” and the state “Al in the ninth atomic layer”, where r²SCAN+rVV10's gap is under 0.3 eV, since exact exchange on so few k-points can open a false gap.", "HSE06-D3(BJ)'s exact exchange is on VASP's coarser grid (PRECFOCK = Fast). "], "states": {"about": "All of these are r²SCAN+rVV10's, unless a key names another method. An atom's number is its place in the cell, and a bonded neighbour is any atom within about 1.3 times the sum of the covalent radii, which at a saddle can be a mere contact. An atom's moment is that within its Voronoi cell. A slab's gap and edges are those of the whole thin slab at its k-points, surface states and underside included, so they aren't the material's own. Those points omit Γ, so they can overstate even the slab's gap, and serve only to compare states. Where a molecule has no bound empty level, its LUMO is a state of its box. The dipole is the whole cell's, and is positive where its positive end is on top. Bader's charges are left out where their basins were doubtful, and on a slab with covalent bonds between like atoms, where their signs can mislead. Hirshfeld's are on another scale, and are usually several times smaller. ", "each": [{"state": "Al in the top atomic layer", "formula": "AlSi₂₂₃H₄₈", "forms_relaxed_by_dft": 1, "bonded_neighbours_Å": {"Al11": "H271 1.59, Si12 2.51, Si23 2.53, Si27 2.54"}, "hirshfeld_charges_e": {"Al11": 0.16}, "moments_muB": {"cell": 1.0, "Si27": 0.13, "Si23": 0.12}, "gap_eV": {"r²SCAN+rVV10": 0.12, "HSE06-D3(BJ)": 0.29}, "band_edges_from_the_vacuum_eV": {"r²SCAN+rVV10": {"highest_filled": -5.23, "lowest_empty": -5.11}, "HSE06-D3(BJ)": {"highest_filled": -5.41, "lowest_empty": -5.11}}, "dipole_e_Å": -0.13, "positions_Å": "Al11 8.44 7.69 24.83; Si12 10.94 7.69 24.59; Si23 7.78 5.80 23.27; Si27 7.78 9.58 23.27; H271 7.77 7.70 26.27"}, {"state": "Al in the second atomic layer", "formula": "AlSi₂₂₃H₄₈", "forms_relaxed_by_dft": 1, "bonded_neighbours_Å": {"Al23": "Si38 2.45, Si11 2.45, Si7 2.46, Si39 2.47"}, "hirshfeld_charges_e": {"Al23": 0.06}, "moments_muB": {"cell": 1.0}, "gap_eV": {"r²SCAN+rVV10": 0.05}, "dipole_e_Å": -0.13, "positions_Å": "Si7 8.49 3.76 24.62; Si11 8.47 7.80 24.65; Al23 7.75 5.79 23.44; Si38 5.73 5.77 22.05; Si39 9.59 5.76 21.81"}, {"state": "Al in the third atomic layer (between the dimer rows)", "formula": "AlSi₂₂₃H₄₈", "forms_relaxed_by_dft": 1, "bonded_neighbours_Å": {"Al38": "Si23 2.43, Si22 2.43, Si58 2.48, Si54 2.48"}, "hirshfeld_charges_e": {"Al38": 0.07}, "moments_muB": {"cell": 1.0}, "gap_eV": {"r²SCAN+rVV10": 0.06, "HSE06-D3(BJ)": 0.18}, "band_edges_from_the_vacuum_eV": {"HSE06-D3(BJ)": {"highest_filled": -5.35, "lowest_empty": -5.17}}, "dipole_e_Å": -0.05, "positions_Å": "Si22 3.67 5.77 23.37; Si23 7.86 5.76 23.37; Al38 5.76 5.77 22.14; Si54 5.76 3.82 20.60; Si58 5.76 7.71 20.60"}, {"state": "Al in the third atomic layer (under a dimer row)", "formula": "AlSi₂₂₃H₄₈", "forms_relaxed_by_dft": 1, "bonded_neighbours_Å": {"Al39": "Si55 2.40, Si24 2.43, Si23 2.43, Si59 2.46"}, "hirshfeld_charges_e": {"Al39": 0.05}, "moments_muB": {"cell": 1.0, "Si59": 0.13}, "gap_eV": {"r²SCAN+rVV10": 0.09, "HSE06-D3(BJ)": 0.26}, "band_edges_from_the_vacuum_eV": {"HSE06-D3(BJ)": {"highest_filled": -5.37, "lowest_empty": -5.11}}, "dipole_e_Å": -0.07, "positions_Å": "Si23 7.73 5.82 23.36; Si24 11.50 5.81 23.37; Al39 9.62 5.77 21.83; Si55 9.61 3.84 20.40; Si59 9.60 7.78 20.41"}, {"state": "Al in the fourth atomic layer (between the dimer rows)", "formula": "AlSi₂₂₃H₄₈", "forms_relaxed_by_dft": 1, "bonded_neighbours_Å": {"Al58": "Si75 2.43, Si74 2.44, Si38 2.44, Si42 2.45"}, "hirshfeld_charges_e": {"Al58": 0.06}, "moments_muB": {"cell": 1.0}, "gap_eV": {"r²SCAN+rVV10": 0.03, "HSE06-D3(BJ)": 0.09}, "dipole_e_Å": -0.06, "positions_Å": "Si38 5.76 5.71 22.11; Si42 5.76 9.66 22.11; Al58 5.76 7.68 20.66; Si74 3.85 7.69 19.16; Si75 7.67 7.68 19.16"}, {"state": "Al in the fourth atomic layer (under a dimer row)", "formula": "AlSi₂₂₃H₄₈", "forms_relaxed_by_dft": 1, "bonded_neighbours_Å": {"Al59": "Si76 2.40, Si39 2.41, Si43 2.41, Si75 2.41"}, "hirshfeld_charges_e": {"Al59": 0.05}, "moments_muB": {"cell": 1.0}, "gap_eV": {"r²SCAN+rVV10": 0.07}, "dipole_e_Å": -0.01, "positions_Å": "Si39 9.60 5.70 21.78; Si43 9.61 9.68 21.78; Al59 9.61 7.69 20.43; Si75 7.56 7.69 19.17; Si76 11.65 7.69 19.16"}, {"state": "Al in the sixth atomic layer", "formula": "AlSi₂₂₃H₄₈", "forms_relaxed_by_dft": 1, "bonded_neighbours_Å": {"Al87": "Si71 2.41, Si103 2.42, Si75 2.43, Si102 2.44"}, "hirshfeld_charges_e": {"Al87": 0.05}, "moments_muB": {"cell": 1.0}, "gap_eV": {"r²SCAN+rVV10": 0.07, "HSE06-D3(BJ)": 0.19}, "band_edges_from_the_vacuum_eV": {"HSE06-D3(BJ)": {"highest_filled": -5.22, "lowest_empty": -5.03}}, "dipole_e_Å": 0.12, "positions_Å": "Si71 7.60 3.78 19.22; Si75 7.59 7.75 19.22; Al87 7.65 5.75 17.84; Si102 5.68 5.77 16.40; Si103 9.65 5.77 16.47"}, {"state": "Al in the ninth atomic layer", "formula": "AlSi₂₂₃H₄₈", "forms_relaxed_by_dft": 1, "bonded_neighbours_Å": {"Al139": "Si123 2.41, Si151 2.41, Si155 2.43, Si122 2.43"}, "hirshfeld_charges_e": {"Al139": 0.05}, "moments_muB": {"cell": 1.0}, "gap_eV": {"r²SCAN+rVV10": 0.05, "HSE06-D3(BJ)": 0.15}, "band_edges_from_the_vacuum_eV": {"HSE06-D3(BJ)": {"highest_filled": -5.16, "lowest_empty": -5.01}}, "dipole_e_Å": 0.26, "positions_Å": "Si122 5.70 7.70 15.12; Si123 9.67 7.69 15.18; Al139 7.72 7.68 13.77; Si151 7.69 5.72 12.37; Si155 7.68 9.67 12.37"}, {"state": "Al in the top atomic layer, without that site's H", "formula": "AlSi₂₂₃H₄₇", "forms_relaxed_by_dft": 1, "bonded_neighbours_Å": {"Al11": "Si23 2.39, Si27 2.39, Si12 2.46"}, "hirshfeld_charges_e": {"Al11": 0.2}, "gap_eV": {"r²SCAN+rVV10": 1.32, "HSE06-D3(BJ)": 1.74}, "band_edges_from_the_vacuum_eV": {"r²SCAN+rVV10": {"highest_filled": -4.94, "lowest_empty": -3.61}, "HSE06-D3(BJ)": {"highest_filled": -5.15, "lowest_empty": -3.41}}, "dipole_e_Å": 0.31, "positions_Å": "Al11 8.58 7.69 24.27; Si12 11.02 7.69 24.57; Si23 7.73 5.67 23.30; Si27 7.73 9.70 23.30"}, {"state": "H₂ in the gas", "formula": "H₂", "bonded_neighbours_Å": {"H1": "H2 0.74"}, "hirshfeld_charges_e": {"H1": 0.0}, "homo_lumo_gap_eV": {"r²SCAN+rVV10": 10.86, "HSE06-D3(BJ)": 11.46}}]}, "notes_on_the_results": {"doubts": ["In the state “Al in the second atomic layer”, the state “Al in the fourth atomic layer (between the dimer rows)” and the state “Al in the ninth atomic layer” the slab has no gap over its k-points, as where a carrier spreads through it, so its total moment is only the one that was imposed. "]}, "run_times": ["r²SCAN+rVV10 relaxation in VASP, with the learned potential PET-MAD choosing the steps, 9 runs (271 to 272 atoms): 1,968 to 11,811 s each on 32 vCPUs (AMD EPYC).", "r²SCAN+rVV10 single point in VASP, after a rough start in RPBE, 9 runs (271 to 272 atoms): 987 to 6,793 s each on 32 vCPUs (AMD EPYC, Intel Xeon).", "r²SCAN+rVV10 relaxation of a molecule in VASP, with the learned potential PET-MAD choosing the steps (2 atoms): 67 s on 8 vCPUs (AMD EPYC).", "r²SCAN+rVV10 single point of a molecule in VASP, after a rough start in RPBE (2 atoms): 107 s on 8 vCPUs (Intel Xeon).", "rev-vdW-DF2 single point in VASP, after a rough start in RPBE, 9 runs (271 to 272 atoms): 837 to 4,361 s each on 32 vCPUs (AMD EPYC, Intel Xeon).", "RPBE single point in VASP, after a rough start in RPBE, 9 runs (271 to 272 atoms): 526 to 1,856 s each on 32 vCPUs (AMD EPYC, Intel Xeon).", "HSE06-D3(BJ) single point in VASP, after a rough start in RPBE, 7 runs (271 to 272 atoms): 8,932 to 46,598 s each on 32 vCPUs (AMD EPYC, Intel Xeon).", "a single point in VASP, with no result as it passed its time limit, 4 runs: 54,004 s each on 32 vCPUs (AMD EPYC, Intel Xeon).", "rev-vdW-DF2 single point of a molecule in VASP, after a rough start in RPBE (2 atoms): 34 s on 8 vCPUs (AMD EPYC).", "RPBE single point of a molecule in VASP, after a rough start in RPBE (2 atoms): 19 s on 8 vCPUs (AMD EPYC).", "HSE06-D3(BJ) single point of a molecule in VASP, after a rough start in RPBE (2 atoms): 26 s on 8 vCPUs (AMD EPYC)."]}